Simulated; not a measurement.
{"formula": "Sr3Mg2Sb4", "space_group": "C2/m", "property": "Bader charges", "method": {"name": "r²SCAN+rVV10, with Bader's analysis of the density", "program": "our DFT code", "known_error": "In our tests on over 100 crystals, our DFT code's and VASP's mean charges of an element differed by 0.01 e in the median, and by about 0.3 e at most, in perchlorates, where our DFT code's match a calculation with all the electrons."}, "notes": ["Sites are numbered by element in the order of the structure's list, and are given only where an element's atoms differ by 0.05 e or more.", "A Bader charge is not an oxidation state: in a salt it's usually smaller, and in an alloy it also counts how the atoms share the space.", "Our own script averages the atoms' charges, and gives any maximum of the density on a bond between two like atoms of a non-metal or metalloid to those atoms.", "Electrons between the atoms, as in an electride, count as an atom's unless the density has a maximum there.", "The values leave out spin–orbit coupling."], "structure": {"cell": {"a": 17.245, "b": 4.707, "c": 7.59, "beta": 112.28}, "sites": [["Sr", "2a", 0, 0, 0], ["Sr", "4i", 0.1392, 0, 0.5688], ["Mg", "4i", 0.3237, 0, 0.0199], ["Sb", "4i", 0.2094, 0, 0.2108], ["Sb", "4i", 0.4942, 0, 0.3075]], "relaxed_in": "r²SCAN+rVV10", "starting_structure": "a calculated one, made by putting other elements into a structure from the Materials Project or the Crystallography Open Database and relaxing it with the learned potential PET-OMat"}, "values": {"mean_charges_e": {"Sr": 1.41, "Mg": 1.53, "Sb": -1.82}, "charges_of_unlike_sites_e": {"Sb1": -2.19, "Sb2": -1.46}, "mean_basin_volumes_Å3": {"Sr": 21.1, "Mg": 7.7, "Sb": 51.6}}, "ground_state": {"method": "r²SCAN+rVV10", "program": "our DFT code", "energy_above_hull_meV_per_atom": 27, "magnetic_order": "none"}, "run_times": {"this_property": ["Our DFT code, r²SCAN+rVV10 single point with Bader charges (9 atoms, 392 k-points): 15 s on 16 vCPUs (AMD EPYC)."]}}